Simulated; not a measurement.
{"material": "amorphous SiO₂/largely crystalline HfO₂ with an oxide layer of 50% Bi and 50% Ca", "family": "dipole layers between amorphous silica and largely crystalline hafnia", "design": {"dopant": "Ca", "codopant": "Bi", "share": 50}, "added_cations_1e14_per_cm2": {"Bi": 3.63, "Ca": 3.63}, "method": "Learned potentials made this structure. NEP89 quenched the two films, and PET-MAD relaxed them, and then, with every mass set to 25 u, melted the middle of the stack at 5000 K, held it at 3200 K for 4.5 ps, cooled it to 1400 K in 9 ps and then to 100 K, and relaxed it. r²SCAN at 500 eV (PAW, Γ point, dipole correction) then relaxed it for up to 12 steps, towards 0.12 eV/Å. Atoms tagged 0 stayed where the potentials put them, and those tagged 2 moved as one body. The undoped stacks' and crystalline oxides' values were calculated beforehand in the DFT code, with the same PAW files. A threshold shift is the vacuum step of a blank, which is the same stack with a layer of HfO₂, less this stack's.", "check_against_measurements": "This method missed its check: for six elements, differences between mean shifts were 0.32 V off, where 0.25 was allowed and predicting no change gives 0.44. That supports a large change's direction, and not its size. The other quantities are unchecked. No measured shift was compared for Bi. No measured shift was compared for Ca.", "limits": "There is no silicon channel, gate metal or fixed charge, and the layer was put at the interface by hand. The potentials have no explicit long-range electrostatics. PET-MAD's energies favour large dipoles more than r²SCAN's do, so it probably exaggerates differences between layers. The slab's free faces can set its gap. The melt's height is fixed by an assumed volume for each oxide, which the added thickness mostly repeats.", "note": "This is one small glass. Its step scatters from glass to glass by 0.6 to 1.2 V, depending on the layer, so only the mean of many is a prediction. A state's shares are as the DFT code divides it among the atoms, and another division would give other shares.", "zero_of_the_shifts": "The blank only adds HfO₂ to HfO₂, which should shift nothing, yet its vacuum step lies 0.26 ± 0.05 V from that of the stack with no layer, for an unknown cause. So the zero of these shifts is unsure by about that much, and those from the blank were mostly more negative than the measured ones.", "threshold_shift_of_all_cells_V": {"mean": -0.897, "standard_error": 0.081, "cells": 127, "mean_from_the_stack_with_no_layer": -0.626}, "r2SCAN": {"vacuum_step_hafnia_less_silica_eV": -2.115, "slab_gap_eV": 3.113, "highest_filled_state_shares": {"O": 0.79, "Si": 0.02, "Hf": 0.02, "Ca": 0.01, "Bi": 0.15}, "lowest_empty_state_shares": {"O": 0.4, "Si": 0.0, "Hf": 0.06, "Ca": 0.0, "Bi": 0.54}, "threshold_shift_V": 0.116, "largest_force_left_eV_per_angstrom": 0.055, "dopants": {"Bi": {"effective_coordination_number": 3.61, "oxygen_bond_angstrom": 2.217, "share_of_its_oxygens_on_Si": 0.43, "share_of_its_oxygens_on_Hf": 0.57}, "Ca": {"effective_coordination_number": 5.53, "oxygen_bond_angstrom": 2.402, "share_of_its_oxygens_on_Si": 0.16, "share_of_its_oxygens_on_Hf": 0.79}}, "Si_O_Si_bridges": 44, "oxygens_on_one_Si": 8, "O_O_bonds": 0}, "HSE06_on_that_structure": {"vacuum_step_hafnia_less_silica_eV": -2.26, "slab_gap_eV": 3.922}, "structure_from_the_learned_potentials": {"cell_angstrom": [10.5, 10.5, 29.0], "elements": "O O O O Si O O Si O O O Si O O Si O O Si O O O O O O O O O O Si O Si O Si O O Si O Si O O O O Si O Si O O Si O O Si Si Si O O Si O O O O O Si Si O Si Si O Si Si Si O O O O O O O O O O O Hf Hf O Hf Hf O O O O O O O O O O O O O Hf O Hf O Hf O O O Hf O O O O Hf O O O O O Hf O Hf O Hf Hf Hf Hf Hf Hf Hf Hf O O O Hf Hf O O Hf O O O Hf O Hf O Ca O O O Bi Bi O Bi Ca Bi O O O O Ca O Ca", "tags": "101111010100111100110011010010011000100010010101010101110000000101001001112111112221212111222121222222121211122211112212112111112122122222221112111111111111111111", "positions_angstrom": [[1.005, 2.011, 9.762], [8.316, 8.392, 5.384], [4.583, 3.689, 11.592], [1.831, 0.523, 12.07], [0.084, 2.966, 13.682], [6.65, 5.093, 10.832], [6.318, 6.711, 5.206], [4.964, 2.129, 11.817], [1.421, 1.264, 5.46], [6.967, 1.027, 9.779], [6.534, 1.057, 5.885], [5.37, 5.598, 5.898], [5.75, 9.264, 10.22], [4.387, 4.946, 9.35], [7.165, 8.909, 10.986], [0.412, 3.194, 12.096], [9.181, 1.003, 5.526], [1.27, 0.757, 8.757], [7.468, 10.155, 11.984], [9.189, 1.496, 11.136], [0.269, 9.429, 5.66], [5.67, 9.144, 5.692], [7.25, 7.472, 11.698], [3.316, 7.318, 9.233], [2.613, 5.385, 7.501], [4.482, 6.421, 11.481], [7.86, 4.992, 8.062], [8.038, 2.604, 7.242], [5.054, 5.011, 10.804], [3.978, 0.631, 5.661], [2.709, 4.539, 6.116], [8.967, 6.108, 10.081], [3.126, 7.202, 10.858], [3.137, 3.019, 6.414], [5.168, 0.045, 7.958], [8.206, 8.943, 8.285], [1.278, 9.945, 9.75], [0.126, 0.5, 6.043], [1.202, 4.577, 5.524], [2.591, 0.856, 7.83], [1.293, 2.159, 14.521], [9.595, 8.329, 7.706], [6.825, 8.054, 5.967], [0.27, 4.351, 14.584], [2.78, 1.459, 6.329], [4.581, 1.179, 10.512], [8.992, 4.563, 5.722], [7.938, 5.978, 11.361], [10.44, 6.802, 5.732], [6.636, 2.155, 12.073], [10.389, 5.257, 6.205], [1.599, 9.602, 11.343], [3.793, 6.082, 8.341], [0.595, 8.716, 12.272], [9.516, 3.646, 9.8], [7.643, 1.122, 11.268], [3.939, 5.173, 5.229], [8.042, 10.459, 7.719], [7.034, 8.044, 7.596], [0.086, 0.824, 7.656], [4.993, 6.322, 7.298], [9.786, 8.22, 6.091], [7.77, 4.099, 6.712], [8.318, 8.924, 9.861], [9.235, 4.966, 8.931], [5.539, 0.255, 9.541], [6.305, 4.276, 6.054], [5.329, 0.082, 6.335], [10.323, 2.59, 10.705], [7.97, 1.132, 6.607], [10.423, 5.112, 7.839], [1.895, 6.312, 11.324], [5.884, 5.407, 14.706], [9.716, 3.64, 20.033], [5.684, 7.119, 23.74], [6.323, 10.005, 18.549], [7.777, 10.055, 15.869], [4.494, 1.962, 18.084], [1.628, 10.173, 16.29], [4.564, 0.06, 16.043], [8.446, 1.867, 21.978], [1.726, 8.864, 23.366], [4.312, 0.115, 22.267], [2.364, 2.348, 16.984], [9.56, 3.617, 22.267], [5.731, 5.636, 19.682], [5.724, 5.362, 21.784], [9.869, 9.008, 17.777], [2.398, 4.85, 16.772], [3.551, 8.969, 18.186], [8.125, 7.113, 23.792], [2.874, 0.115, 23.791], [3.197, 5.366, 21.979], [4.317, 1.669, 13.195], [0.433, 7.117, 23.738], [4.761, 3.645, 20.039], [5.684, 3.615, 23.742], [0.476, 8.863, 21.781], [2.874, 3.615, 23.794], [1.725, 5.365, 23.366], [8.125, 0.114, 23.79], [6.978, 8.864, 23.368], [3.032, 8.738, 11.375], [1.726, 1.863, 23.366], [9.708, 7.009, 20.122], [0.474, 5.366, 21.78], [4.843, 5.27, 17.86], [8.459, 3.537, 18.072], [4.203, 6.985, 20.211], [3.197, 1.866, 21.978], [8.448, 8.864, 21.977], [8.445, 5.366, 21.976], [10.047, 7.066, 17.105], [5.432, 7.645, 16.109], [1.82, 3.789, 19.389], [6.467, 7.481, 19.189], [8.125, 3.616, 23.794], [5.724, 1.857, 21.784], [6.095, 9.522, 16.604], [0.474, 1.856, 21.782], [0.939, 3.627, 16.342], [4.502, 0.161, 20.24], [6.977, 1.863, 23.368], [4.938, 8.785, 19.583], [3.041, 0.4, 17.406], [3.426, 3.712, 18.167], [0.432, 5.375, 19.617], [6.55, 5.745, 16.607], [4.311, 3.616, 22.27], [0.377, 1.791, 19.619], [2.874, 7.114, 23.792], [5.725, 8.863, 21.784], [9.755, 0.211, 20.128], [9.562, 0.116, 22.265], [6.977, 5.365, 23.368], [3.197, 8.865, 21.977], [0.434, 3.617, 23.736], [4.312, 7.117, 22.268], [5.684, 0.116, 23.74], [0.433, 0.115, 23.738], [3.036, 7.025, 14.232], [5.678, 1.732, 19.623], [7.453, 2.098, 18.945], [9.562, 7.116, 22.265], [9.185, 2.3, 14.028], [8.287, 8.865, 19.467], [1.231, 6.849, 18.461], [1.834, 0.599, 19.114], [8.128, 6.894, 16.634], [9.868, 0.092, 16.247], [2.689, 0.581, 13.967], [7.369, 5.053, 18.742], [0.962, 6.786, 13.225], [7.504, 3.758, 13.928], [5.09, 7.186, 13.889], [7.553, 3.973, 16.341], [10.146, 2.212, 17.621], [10.15, 4.907, 17.641], [8.523, 5.34, 12.679], [1.088, 8.935, 19.518], [0.618, 7.338, 15.599], [2.806, 7.154, 16.591]]}, "structure_after_r2SCAN": {"cell_angstrom": [10.5, 10.5, 29.0], "elements": "O O O O Si O O Si O O O Si O O Si O O Si O O O O O O O O O O Si O Si O Si O O Si O Si O O O O Si O Si O O Si O O Si Si Si O O Si O O O O O Si Si O Si Si O Si Si Si O O O O O O O O O O O Hf Hf O Hf Hf O O O O O O O O O O O O O Hf O Hf O Hf O O O Hf O O O O Hf O O O O O Hf O Hf O Hf Hf Hf Hf Hf Hf Hf Hf O O O Hf Hf O O Hf O O O Hf O Hf O Ca O O O Bi Bi O Bi Ca Bi O O O O Ca O Ca", "tags": "101111010100111100110011010010011000100010010101010101110000000101001001112111112221212111222121222222121211122211112212112111112122122222221112111111111111111111", "positions_angstrom": [[1.003, 2.017, 9.744], [8.316, 8.392, 5.384], [4.537, 3.732, 11.616], [1.645, 0.509, 12.014], [-0.027, 3.086, 13.567], [6.62, 5.125, 10.95], [6.318, 6.711, 5.206], [4.916, 2.162, 11.774], [1.421, 1.264, 5.46], [6.956, 1.034, 9.767], [6.534, 1.057, 5.885], [5.37, 5.598, 5.898], [5.713, 9.31, 10.247], [4.409, 4.974, 9.364], [7.143, 8.961, 10.981], [0.365, 3.266, 12.004], [9.181, 1.003, 5.526], [1.27, 0.757, 8.757], [7.454, 10.197, 11.99], [9.172, 1.496, 11.118], [0.269, 9.429, 5.66], [5.67, 9.144, 5.692], [7.207, 7.521, 11.684], [3.309, 7.342, 9.196], [2.613, 5.385, 7.501], [4.395, 6.465, 11.467], [7.86, 4.992, 8.062], [8.038, 2.604, 7.242], [5.021, 5.055, 10.838], [3.978, 0.631, 5.661], [2.709, 4.539, 6.116], [8.938, 6.127, 10.057], [3.027, 7.216, 10.797], [3.137, 3.019, 6.414], [5.168, 0.045, 7.958], [8.206, 8.943, 8.285], [1.235, 9.921, 9.684], [0.126, 0.5, 6.043], [1.202, 4.577, 5.524], [2.591, 0.856, 7.83], [1.16, 2.292, 14.419], [9.595, 8.329, 7.706], [6.825, 8.054, 5.967], [0.128, 4.507, 14.402], [2.78, 1.459, 6.329], [4.549, 1.246, 10.447], [8.992, 4.563, 5.722], [7.929, 6.054, 11.349], [10.44, 6.802, 5.732], [6.59, 2.194, 12.026], [10.389, 5.257, 6.205], [1.473, 9.588, 11.279], [3.793, 6.082, 8.341], [0.402, 8.683, 12.08], [9.463, 3.627, 9.765], [7.618, 1.156, 11.255], [3.939, 5.173, 5.229], [8.042, 10.459, 7.719], [7.034, 8.044, 7.596], [0.086, 0.824, 7.656], [4.993, 6.322, 7.298], [9.786, 8.22, 6.091], [7.77, 4.099, 6.712], [8.296, 8.949, 9.862], [9.235, 4.966, 8.931], [5.518, 0.286, 9.528], [6.305, 4.276, 6.054], [5.329, 0.082, 6.335], [10.296, 2.584, 10.652], [7.97, 1.132, 6.607], [10.423, 5.112, 7.839], [1.805, 6.297, 11.203], [5.749, 5.706, 14.417], [9.449, 3.91, 19.77], [5.406, 7.405, 23.473], [6.084, 10.267, 18.295], [7.548, 10.393, 15.639], [4.298, 2.262, 17.819], [1.437, 10.449, 16.138], [4.317, 0.307, 15.879], [8.169, 2.153, 21.711], [1.449, 9.15, 23.1], [4.035, 0.401, 22.0], [2.097, 2.594, 16.899], [9.283, 3.903, 22.0], [5.498, 5.918, 19.422], [5.447, 5.648, 21.517], [9.642, 9.275, 17.489], [2.168, 5.098, 16.567], [3.256, 9.211, 18.02], [7.848, 7.399, 23.526], [2.596, 0.401, 23.524], [2.92, 5.652, 21.712], [4.247, 1.648, 13.117], [0.156, 7.403, 23.472], [4.497, 3.925, 19.789], [5.406, 3.901, 23.475], [0.198, 9.149, 21.514], [2.597, 3.901, 23.527], [1.448, 5.651, 23.099], [7.848, 0.4, 23.524], [6.701, 9.15, 23.101], [2.916, 8.736, 11.362], [1.449, 2.149, 23.1], [9.454, 7.297, 19.863], [0.197, 5.652, 21.513], [4.618, 5.556, 17.603], [8.205, 3.8, 17.823], [3.959, 7.256, 19.946], [2.92, 2.152, 21.711], [8.171, 9.15, 21.71], [8.168, 5.652, 21.71], [9.829, 7.337, 16.828], [5.214, 7.904, 15.926], [1.569, 4.092, 19.18], [6.252, 7.752, 18.991], [7.847, 3.902, 23.527], [5.447, 2.143, 21.518], [5.888, 9.788, 16.358], [0.196, 2.142, 21.516], [0.715, 3.856, 16.19], [4.246, 0.449, 19.963], [6.699, 2.149, 23.102], [4.714, 9.059, 19.35], [2.825, 0.66, 17.283], [3.193, 3.992, 17.967], [0.166, 5.645, 19.359], [6.331, 6.018, 16.338], [4.034, 3.902, 22.004], [0.103, 2.043, 19.374], [2.597, 7.4, 23.525], [5.448, 9.149, 21.517], [9.472, 0.485, 19.865], [9.285, 0.402, 21.998], [6.7, 5.651, 23.102], [2.92, 9.151, 21.71], [0.156, 3.903, 23.469], [4.035, 7.403, 22.001], [5.407, 0.402, 23.473], [0.156, 0.401, 23.472], [2.86, 7.162, 14.086], [5.44, 2.009, 19.37], [7.209, 2.364, 18.699], [9.285, 7.402, 21.998], [9.062, 2.439, 13.934], [8.076, 9.145, 19.183], [0.977, 7.108, 18.202], [1.583, 0.856, 18.965], [7.903, 7.167, 16.372], [9.658, 0.375, 15.927], [2.547, 0.657, 13.892], [7.129, 5.322, 18.482], [0.773, 6.8, 13.07], [7.366, 3.933, 13.756], [4.86, 7.466, 13.666], [7.323, 4.224, 16.09], [9.873, 2.429, 17.375], [9.9, 5.161, 17.396], [8.596, 5.475, 12.656], [0.854, 9.18, 19.266], [0.41, 7.596, 15.33], [2.617, 7.389, 16.405]]}, "run_times": ["melt and quench of 2 cells with the learned potential PET-MAD, 64 runs (162 atoms): 3,067 to 6,773 s each on 4 vCPUs (AMD EPYC, Intel Xeon).", "r²SCAN relaxation, 128 runs (162 atoms): 112 to 903 s each on 16 vCPUs (AMD EPYC, Intel Xeon).", "HSE06 single point, 4 runs (162 atoms): 463 to 796 s each on 16 vCPUs (AMD EPYC)."]}